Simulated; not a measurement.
{"formula": "TlCr4VS8", "space_group": "Cm", "property": "band gap", "method": {"name": "HSE06, without phonons or spin–orbit coupling, but for the values that name the coupling", "program": "dft", "known_error": "In our tests on 44 magnetic insulators of 3d metals, HSE06 missed the measured gap, mostly an edge of absorption, by 0.7 eV on average, and was usually too wide."}, "notes": ["Whether the gap is direct is judged in the zone of the magnetic cell, which is twice as large as the crystal's primitive cell and folds its bands.", "HSE06 can open a false gap in a magnetic chalcogenide, pnictide or intermetallic compound of V, Cr, Fe, Co or Ni that is really a metal, or make a real gap far too wide: in one of our tests three times the measured one.", "That is with the moments along c, and is only an estimate, since a magnet's band edges may be other states in the two methods.", "The remaining notes are on the crystal's structure and ground state.", "r²SCAN can choose the wrong magnetic order, or give one to a crystal that really has none."], "values": {"band_gap_eV": 2.02, "gap_type": "direct", "least_direct_gap_eV": 2.02, "band_gap_with_spin_orbit_eV": 2.0}, "structure": {"cell": {"a": 17.938, "b": 3.469, "c": 8.654, "beta": 105.01}, "sites": [["Tl", "2a", 0, 0, 0], ["Cr", "2a", 0.1514, 0, 0.4698], ["Cr", "2a", 0.1953, 0, 0.8223], ["Cr", "2a", 0.4889, 0, 0.4894], ["Cr", "2a", 0.7866, 0, 0.1574], ["V", "2a", 0.8394, 0, 0.5196], ["S", "2a", 0.0662, 0, 0.6383], ["S", "2a", 0.2548, 0, 0.3361], ["S", "2a", 0.3189, 0, 0.0013], ["S", "2a", 0.4101, 0, 0.6756], ["S", "2a", 0.5775, 0, 0.3213], ["S", "2a", 0.6619, 0, 0.9772], ["S", "2a", 0.7309, 0, 0.6461], ["S", "2a", 0.9166, 0, 0.3308]], "relaxed_in": "r²SCAN", "starting_structure": "a calculated one from the Materials Project"}, "ground_state": {"method": "r²SCAN", "program": "dft", "energy_above_hull_meV_per_atom": 3, "band_gap_eV": 0.67, "band_gap_with_spin_orbit_eV": 0.65, "magnetic_order": "antiferromagnetic"}, "notes_on_the_results": {"notes": ["The gap with spin–orbit coupling is HSE06's, less the 0.02 eV that the coupling takes from the gap in r²SCAN on this structure."]}, "run_times": {"this_property": ["HSE06 single point with band energies (28 atoms, 24 k-points, bands at 7 k-points, spin-polarised): 96 s on 32 vCPUs (AMD EPYC)."]}}